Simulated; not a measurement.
{"material": "amorphous Al₀.₉Mg₀.₁O₁.₄₅ on GaN", "family": "amorphous insulators on GaN and silicon carbide", "design": {"channel": "GaN", "host": "Al", "guest": "Mg", "share": 0.1, "nitrogen": 0}, "what": "one cell of amorphous Al₀.₉Mg₀.₁O₁.₄₅", "formula": "Al46Mg5O74", "method": "Quenched from the melt with the learned potential PET-MAD, which also gave the vibrations, and relaxed with its cell in r²SCAN (our DFT code). The gap with vibrations is from one snapshot, so its difference from the gap at rest is noisy. A gap is at Γ. It passes over one filled level for every 20 anions, and up to as many empty ones that are spread over fewer than ten atoms. Our DFT code is version 0.2.0, and VASP is version 6.6.1, in our patched build r10. PET-MAD gives forces in two ways, as the gradient of its energy and by a quicker direct prediction, which needn't agree with it. This cell was quenched with the gradient, and the glasses in the method's own check against measurements with the direct forces. The optical permittivity is from r²SCAN in VASP.", "check_against_measurements": {"summary": "Barriers for holes were compared with 18 photoemission values from three groups, mostly of simple oxides on GaN. A change of insulator within one group's values was 0.63 eV off, against 1.03 eV for predicting no change, but among the metal oxides alone it was hardly better than predicting no change. Barriers for electrons failed the same check (1.6 eV off, no better than no change), and oxynitrides, the interface's own dipole and the other properties are unchecked.", "properties": {"barrier for holes": {"bar": "missed, with an error in a change of 0.63 eV, where 0.5 was allowed and predicting no change gives 1.03", "least_change_taken_as_resolved": "0.65 eV"}}, "failed": {"barrier for electrons": "an error in a change of 1.63 eV, against a bar of 0.50 and 1.60 for predicting no change"}}, "known_limit": "Against 12 measured cases on GaN and SiC, ten of this method's conduction edges were within about 0.8 eV, as often high as low. MgO's was about 3 eV too low, and that of an oxide of Al and Ti 1.5 eV too high. So a change in the barrier for electrons between insulators was no better than predicting none.", "caveats": ["By our own rule, a cell is partly crystallised if its cations' strongest Bragg peak is over half a perfect crystal's. Glassy ones have 0.15 to 0.4 of it, and some lie between.", "The hybrid's gaps of these glasses can miss those of real films by about 2 eV either way. Silica's is 9.9 eV against a measured 8.9 (Afanas'ev and Stesmans, 2000), and MgO's barriers on GaN are 2.3 eV for holes and 0.1 for electrons, against a measured 1.2 and 2.8 (Supardan and colleagues, 2019)."], "quench_ps": 14.7, "partly_crystallised": false, "density_g_cm3": 2.973, "optical_permittivity_zz": 2.697, "gap_ev": {"r2scan": 4.445, "hse06": 5.512, "dielectric_dependent_pbe0": 7.475, "dielectric_dependent_pbe0_with_vibrations": 7.242}, "cations": {"Al": {"anions_around": 4.348, "median_bond_angstrom": 1.783}, "Mg": {"anions_around": 4.6, "median_bond_angstrom": 2.059}}, "largest_force_left_ev_angstrom": 0.025, "structure_from_learned_potential": {"lattice_angstrom": [[11.242, 0.0, 0.0], [0.0, 11.242, 0.0], [0.0, 0.0, 11.242]], "sites_fractional": [["O", 0.444, 0.0495, 0.3318], ["O", 0.1803, 0.9328, 0.128], ["O", 0.9929, 0.0395, 0.9898], ["O", 0.3286, 0.3425, 0.1811], ["Al", 0.3391, 0.1273, 0.8783], ["Al", 0.965, 0.042, 0.3467], ["Al", 0.9147, 0.7764, 0.3308], ["Al", 0.7899, 0.7353, 0.0842], ["O", 0.9714, 0.5234, 0.1525], ["O", 0.9688, 0.5164, 0.6732], ["Al", 0.0116, 0.1882, 0.6479], ["Al", 0.4465, 0.961, 0.655], ["Al", 0.573, 0.8908, 0.0885], ["O", 0.8513, 0.8788, 0.066], ["O", 0.8109, 0.9668, 0.8203], ["O", 0.0688, 0.1713, 0.8003], ["O", 0.6975, 0.3027, 0.4786], ["Al", 0.5993, 0.7568, 0.7613], ["Al", 0.0733, 0.7086, 0.6072], ["Al", 0.8767, 0.5507, 0.2798], ["O", 0.2757, 0.471, 0.3491], ["Al", 0.9254, 0.4617, 0.0029], ["Al", 0.571, 0.5806, 0.2914], ["Al", 0.8051, 0.997, 0.9712], ["O", 0.4769, 0.8685, 0.4923], ["Al", 0.2467, 0.3145, 0.3185], ["Al", 0.7559, 0.5671, 0.8695], ["Al", 0.3255, 0.5067, 0.2003], ["O", 0.5993, 0.9279, 0.2395], ["O", 0.6906, 0.0708, 0.4101], ["O", 0.8615, 0.2265, 0.6575], ["O", 0.0571, 0.898, 0.8033], ["O", 0.2387, 0.23, 0.9622], ["Al", 0.3564, 0.7236, 0.7998], ["O", 0.4754, 0.5483, 0.1715], ["Mg", 0.7024, 0.3338, 0.1723], ["O", 0.9175, 0.4277, 0.3891], ["O", 0.0317, 0.0374, 0.6075], ["Al", 0.3345, 0.417, 0.7833], ["Mg", 0.9231, 0.9248, 0.6906], ["O", 0.5933, 0.9062, 0.708], ["O", 0.9578, 0.0589, 0.1937], ["O", 0.3142, 0.2393, 0.4439], ["Al", 0.5018, 0.2016, 0.7131], ["Al", 0.0101, 0.9151, 0.1047], ["Al", 0.0739, 0.5263, 0.7825], ["Al", 0.2594, 0.2881, 0.5896], ["O", 0.1051, 0.2745, 0.2897], ["Al", 0.6141, 0.1606, 0.0218], ["O", 0.7798, 0.0179, 0.5984], ["O", 0.1724, 0.4055, 0.8038], ["O", 0.3001, 0.0103, 0.5503], ["O", 0.224, 0.5927, 0.1285], ["O", 0.1102, 0.2781, 0.5755], ["O", 0.7073, 0.7836, 0.5012], ["O", 0.8199, 0.699, 0.2318], ["O", 0.3641, 0.6558, 0.5068], ["O", 0.6405, 0.0015, 0.0006], ["Al", 0.2882, 0.8949, 0.0206], ["O", 0.8773, 0.9156, 0.3916], ["Al", 0.7034, 0.4506, 0.4511], ["Al", 0.5956, 0.0767, 0.2887], ["Al", 0.114, 0.2902, 0.8951], ["O", 0.2438, 0.008, 0.9135], ["O", 0.7478, 0.6905, 0.7673], ["O", 0.6376, 0.7516, 0.0673], ["O", 0.9978, 0.3084, 0.9983], ["Al", 0.7418, 0.9346, 0.4704], ["O", 0.4928, 0.7512, 0.8728], ["O", 0.1596, 0.8215, 0.5405], ["O", 0.4364, 0.0611, 0.7795], ["O", 0.3967, 0.4067, 0.9393], ["O", 0.789, 0.546, 0.5419], ["O", 0.6475, 0.1656, 0.7746], ["Al", 0.5518, 0.7214, 0.4892], ["O", 0.1258, 0.674, 0.754], ["O", 0.5329, 0.7267, 0.3291], ["O", 0.4499, 0.1697, 0.9916], ["Al", 0.9558, 0.5212, 0.5154], ["Al", 0.0829, 0.6172, 0.0778], ["O", 0.9261, 0.7639, 0.6151], ["O", 0.9401, 0.6421, 0.4009], ["Al", 0.7861, 0.6879, 0.6083], ["O", 0.0475, 0.542, 0.9378], ["O", 0.9121, 0.1714, 0.4184], ["O", 0.5162, 0.3671, 0.7437], ["O", 0.2617, 0.7741, 0.9186], ["Mg", 0.5141, 0.6447, 0.0133], ["Al", 0.1755, 0.8923, 0.2789], ["Al", 0.1483, 0.9784, 0.5299], ["O", 0.3636, 0.5715, 0.7668], ["Al", 0.0923, 0.0317, 0.8714], ["Al", 0.6952, 0.0215, 0.7335], ["Al", 0.9577, 0.2924, 0.3225], ["Al", 0.1099, 0.773, 0.8755], ["O", 0.1167, 0.5807, 0.5218], ["O", 0.7971, 0.1568, 0.9906], ["O", 0.3308, 0.2484, 0.7316], ["Al", 0.3215, 0.8084, 0.5176], ["Al", 0.4608, 0.8772, 0.3169], ["O", 0.8688, 0.2868, 0.1909], ["O", 0.5003, 0.1171, 0.5776], ["Al", 0.3934, 0.1059, 0.4647], ["O", 0.6317, 0.3197, 0.9985], ["O", 0.3563, 0.8277, 0.6807], ["O", 0.5642, 0.5318, 0.4461], ["Mg", 0.4704, 0.5282, 0.6202], ["O", 0.1165, 0.0037, 0.378], ["Al", 0.9292, 0.1804, 0.0837], ["Al", 0.2619, 0.5402, 0.4886], ["O", 0.4189, 0.8752, 0.1], ["O", 0.7132, 0.4896, 0.2806], ["O", 0.0488, 0.7634, 0.0201], ["Al", 0.7812, 0.1777, 0.5179], ["O", 0.6168, 0.1832, 0.1815], ["O", 0.3049, 0.8412, 0.3475], ["Al", 0.3594, 0.2912, 0.0393], ["Al", 0.5502, 0.4032, 0.8966], ["Mg", 0.7929, 0.2614, 0.8222], ["O", 0.8292, 0.4264, 0.8755], ["O", 0.5674, 0.6685, 0.6368], ["O", 0.8278, 0.6097, 0.0003], ["O", 0.0363, 0.8221, 0.2462], ["O", 0.3181, 0.433, 0.5937], ["O", 0.6069, 0.5442, 0.9039]]}, "structure_after_r2scan": {"lattice_angstrom": [[11.573, 0.176, -0.093], [0.176, 11.191, 0.151], [-0.093, 0.151, 10.987]], "sites_fractional": [["O", 0.4397, 0.0563, 0.3236], ["O", 0.181, 0.9257, 0.1249], ["O", 0.0049, 0.0377, 0.986], ["O", 0.3269, 0.345, 0.1827], ["Al", 0.3415, 0.1313, 0.8735], ["Al", 0.968, 0.0428, 0.3466], ["Al", 0.9198, 0.777, 0.3298], ["Al", 0.7894, 0.7368, 0.0832], ["O", 0.9704, 0.5232, 0.1621], ["O", 0.9568, 0.5221, 0.6812], ["Al", 0.0158, 0.1926, 0.6465], ["Al", 0.4467, 0.9634, 0.6534], ["Al", 0.5735, 0.8927, 0.0918], ["O", 0.8541, 0.8785, 0.0672], ["O", 0.8072, 0.9545, 0.8231], ["O", 0.082, 0.174, 0.797], ["O", 0.703, 0.3002, 0.4824], ["Al", 0.5989, 0.7513, 0.7569], ["Al", 0.0749, 0.7121, 0.607], ["Al", 0.8712, 0.5533, 0.2856], ["O", 0.2621, 0.4728, 0.3476], ["Al", 0.9257, 0.4483, 0.0157], ["Al", 0.5628, 0.5765, 0.3], ["Al", 0.7968, 0.9959, 0.9726], ["O", 0.4716, 0.8757, 0.4896], ["Al", 0.2364, 0.3183, 0.3142], ["Al", 0.7547, 0.5589, 0.8744], ["Al", 0.3222, 0.5089, 0.2001], ["O", 0.5969, 0.9299, 0.2447], ["O", 0.693, 0.0722, 0.4105], ["O", 0.8688, 0.2252, 0.6605], ["O", 0.0706, 0.9024, 0.8003], ["O", 0.2426, 0.2298, 0.9658], ["Al", 0.3625, 0.7243, 0.8016], ["O", 0.4681, 0.5528, 0.1755], ["Mg", 0.7045, 0.3323, 0.1673], ["O", 0.9192, 0.4265, 0.3915], ["O", 0.0336, 0.0418, 0.6037], ["Al", 0.3293, 0.4215, 0.7769], ["Mg", 0.9289, 0.9299, 0.6971], ["O", 0.5948, 0.9042, 0.7021], ["O", 0.9585, 0.0571, 0.1908], ["O", 0.3044, 0.2416, 0.4429], ["Al", 0.5057, 0.1988, 0.7082], ["Al", 0.012, 0.911, 0.0989], ["Al", 0.0665, 0.5283, 0.7885], ["Al", 0.2533, 0.287, 0.5913], ["O", 0.101, 0.2753, 0.2817], ["Al", 0.6025, 0.1611, 0.0253], ["O", 0.79, 0.0184, 0.5998], ["O", 0.1721, 0.4115, 0.8052], ["O", 0.2961, 0.0155, 0.55], ["O", 0.2178, 0.5902, 0.1226], ["O", 0.1068, 0.2874, 0.5727], ["O", 0.7172, 0.7914, 0.508], ["O", 0.8225, 0.7041, 0.2346], ["O", 0.346, 0.6507, 0.5057], ["O", 0.6394, 0.0051, 0.0036], ["Al", 0.2933, 0.8941, 0.0244], ["O", 0.8843, 0.9168, 0.3907], ["Al", 0.6983, 0.4488, 0.4566], ["Al", 0.5908, 0.0786, 0.2945], ["Al", 0.1199, 0.2909, 0.8955], ["O", 0.2542, 0.0093, 0.9121], ["O", 0.7438, 0.6826, 0.7643], ["O", 0.6397, 0.7549, 0.068], ["O", 0.0062, 0.301, 0.9978], ["Al", 0.7549, 0.9388, 0.4688], ["O", 0.4966, 0.7509, 0.8725], ["O", 0.1631, 0.8215, 0.5415], ["O", 0.4434, 0.0611, 0.7817], ["O", 0.397, 0.4061, 0.9366], ["O", 0.7845, 0.5468, 0.5393], ["O", 0.6515, 0.1605, 0.7624], ["Al", 0.5698, 0.75, 0.4911], ["O", 0.1234, 0.6713, 0.7588], ["O", 0.5358, 0.7267, 0.3356], ["O", 0.4477, 0.1682, 0.9955], ["Al", 0.9556, 0.5164, 0.5199], ["Al", 0.0758, 0.6121, 0.0806], ["O", 0.9313, 0.7692, 0.6209], ["O", 0.9369, 0.6431, 0.4097], ["Al", 0.8028, 0.6844, 0.6123], ["O", 0.0372, 0.534, 0.9444], ["O", 0.9117, 0.1734, 0.4124], ["O", 0.5109, 0.3613, 0.7373], ["O", 0.2687, 0.7741, 0.9214], ["Mg", 0.5238, 0.6426, 0.0163], ["Al", 0.1732, 0.8893, 0.2798], ["Al", 0.1504, 0.9798, 0.532], ["O", 0.3666, 0.5742, 0.7644], ["Al", 0.1051, 0.0332, 0.8715], ["Al", 0.6968, 0.0141, 0.7288], ["Al", 0.958, 0.2964, 0.315], ["Al", 0.12, 0.7736, 0.8768], ["O", 0.109, 0.5763, 0.5304], ["O", 0.8054, 0.1523, 0.9857], ["O", 0.3265, 0.2461, 0.7358], ["Al", 0.3231, 0.8051, 0.5168], ["Al", 0.453, 0.8816, 0.3046], ["O", 0.871, 0.2961, 0.1766], ["O", 0.4924, 0.1167, 0.5712], ["Al", 0.3851, 0.1073, 0.4586], ["O", 0.6294, 0.3126, 0.9878], ["O", 0.3597, 0.8307, 0.6801], ["O", 0.5542, 0.508, 0.4463], ["Mg", 0.4613, 0.5358, 0.604], ["O", 0.1159, 0.0027, 0.3757], ["Al", 0.9356, 0.175, 0.075], ["Al", 0.249, 0.5392, 0.4895], ["O", 0.4221, 0.8779, 0.1133], ["O", 0.711, 0.4952, 0.2834], ["O", 0.049, 0.761, 0.0163], ["Al", 0.7898, 0.1774, 0.5204], ["O", 0.6166, 0.1865, 0.1847], ["O", 0.3054, 0.8441, 0.3457], ["Al", 0.3587, 0.2917, 0.0404], ["Al", 0.5441, 0.4035, 0.8888], ["Mg", 0.7894, 0.2576, 0.8232], ["O", 0.8275, 0.4179, 0.8872], ["O", 0.5578, 0.6724, 0.6287], ["O", 0.8216, 0.6069, 0.0058], ["O", 0.0401, 0.8183, 0.2474], ["O", 0.3103, 0.4311, 0.5977], ["O", 0.6078, 0.5396, 0.9029]]}, "run_times": ["r²SCAN and HSE06 on the channel's crystal in our DFT code (4 atoms): 11 s on 16 vCPUs (Intel Xeon).", "melt and quench of the insulator on the channel with PET-MAD, 10 runs (307 atoms): 733 to 1,926 s each on 16 vCPUs (AMD EPYC, Intel Xeon).", "r²SCAN relaxation of the stack in our DFT code, 10 runs (397 atoms): 263 to 582 s each on 16 vCPUs (AMD EPYC, Intel Xeon).", "melt, quench and vibrations of the glass with PET-MAD, on its energy's gradient, 6 runs (125 atoms): 2,507 to 2,859 s each on 4 vCPUs (Intel Xeon).", "r²SCAN relaxation of the glass in our DFT code, 6 runs (125 atoms): 58 to 301 s each on 16 vCPUs (AMD EPYC, Intel Xeon).", "levels of the glass in our DFT code, once with HSE06 and twice with dielectric-dependent PBE0, 6 runs (125 atoms): 125 to 426 s each on 16 vCPUs (AMD EPYC, Intel Xeon)."]}